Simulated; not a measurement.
{"formula": "SrAu2(SO4)4", "space_group": "Fddd", "property": "lattice thermal conductivity", "of": {"temperature_K": 300}, "method": {"name": "the phonons' Boltzmann equation by relaxation times, with three-phonon and isotope scattering, and wave-like tunnelling between branches, on forces from r²SCAN", "program": "The DFT code and phono3py 4.13, with our own scripts for the force constants", "known_error": "In our tests near 300 K, some in PBEsol, crystals that were too anharmonic for this method or had imaginary modes came out at 0.3 to 4 times the measured value."}, "notes": ["The crystal is taken as perfectly ordered, and any mixing of its elements on one kind of site, as in a solid solution, would usually lower the conductivity, and greatly if their masses differ widely.", "An element's sites are numbered in the order in which the structure lists them.", "Wavevectors q are in the reciprocal axes of the conventional cell.", "The values leave out spin–orbit coupling.", "The remaining notes are on the crystal's structure and ground state.", "In our tests on compounds of Rh, Ir, Pd, Pt or Au with oxygen or a halogen, the gap in r²SCAN was typically 30 to 50% narrower than HSE06's, which may itself be too wide."], "caution": "Some of these results are doubtful; see the notes after them.", "values": {"conductivity_W_per_m_K": null}, "structure": {"origin_choice": 2, "cell": {"a": 9.839, "b": 15.754, "c": 19.2}, "sites": [["Sr", "8a", 0.125, 0.125, 0.125], ["Au", "16d", 0.5, 0.5, 0.5], ["S", "32h", 0.0483, 0.3054, 0.9897], ["O", "32h", 0.0268, 0.3674, 0.7127], ["O", "32h", 0.0734, 0.0134, 0.2127], ["O", "32h", 0.0831, 0.0383, 0.6992], ["O", "32h", 0.1011, 0.3224, 0.3127]], "relaxed_in": "r²SCAN", "starting_structure": "a calculated one from the Materials Cloud three-dimensional crystals database, as copied in the data set Massive Atomic Diversity"}, "ground_state": {"method": "r²SCAN", "program": "dft", "energy_above_hull_meV_per_atom": 0, "magnetic_order": "none"}, "notes_on_the_results": {"notes": ["The conductivity isn't settled, since the fitted force constants give imaginary phonons, among them one of 7i cm⁻¹ at q = (0, 0, 1/3) (in the Brillouin zone of Fddd), moving the atoms mostly along a, with 41% of its kinetic energy on Au, 34% on O (11% on O4) and 16% on S, which may be the fit's error or a real instability.", "With the imaginary modes simply left out, phono3py gives 1.2 W/(m K) at 300 K, as a mean over directions, with principal values from 0.55 to 1.8. That is by relaxation times and tunnelling, and without four-phonon scattering. It may be far off, and counts as no value. In our test in DFT, five real crystals with modes of up to 110i cm⁻¹ came out at 0.3 to 1.9 times their measured conductivities.", "In its harmonic spectrum, by frozen waves, a mode at Γ or on the zone's boundary is too soft, beside the calculation's noise, to be sure of its frequency or that it's real."]}, "run_times": {"this_property": ["Drawing of randomly displaced supercells: 4 s on 4 vCPUs (AMD EPYC).", "r²SCAN single point, 40 runs: from 11 s (138 atoms, 1 k-point) to 79 s (184 atoms, 4 k-points) on 16 vCPUs, summing to 21 min.", "r²SCAN DFPT permittivity and Born charges with their ground state (46 atoms, 3×3×3 k-mesh, further k-points of its own for the field's response): 61 s on 16 vCPUs (AMD EPYC).", "phono3py, harmonic phonons, after a fit of force constants to given forces (46 atoms, 180 q-points): 2.7 min on 16 vCPUs (AMD EPYC).", "phono3py, phonon Boltzmann transport by relaxation times with three-phonon scattering, after a fit of force constants to given forces (46 atoms, 180 q-points): 13 min on 16 vCPUs (AMD EPYC).", "Together these used 10 vCPU-hours."]}}